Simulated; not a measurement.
{"formula": "Rb2LiAmCl6", "space_group": "Fm-3m", "property": "refractive index and optical absorption", "method": {"name": "r²SCAN+rVV10 by independent particles, moved to HSE06's gap, without excitons, local fields, phonons or spin–orbit coupling", "program": "dft", "known_error": "We have no test on magnets, and in our tests on 54 other crystals with direct gaps over 1.2 eV, it missed the refractive index measured below the gap by 3% on average."}, "notes": ["Spin–orbit coupling, which is left out, splits a partly filled f shell, and may change the gap and this spectrum markedly.", "The onsets share the error of HSE06's gap. We have no test on such magnets, and in our tests on four magnetic dioxides of actinides HSE06 missed the measured gap by 0.3 eV on average.", "The remaining notes are on the crystal's structure and ground state.", "Nearly all the compounds of Am from which the hull is built are copies of like elements' compounds, so a missing competing phase is likelier than usual.", "A partly filled 5f shell has several states in r²SCAN, and a calculation can end in one that is up to 0.1 eV per atom above the lowest, with another gap and another ranking of the magnetic orders. In our tests against measurement, r²SCAN bound trivalent americium too weakly, by about 0.8 eV for each Am atom, and tetravalent by 0.4. So it can make americium divalent where it really isn't.", "The ground state's moments on americium are the spins alone, without the orbital moments that spin–orbit coupling brings. In trivalent americium, the usual kind, the orbital moment cancels the spin, so americium may really have no moment.", "r²SCAN puts the filled 5f levels of americium too high and the empty ones too low, so the real gap may be much wider than r²SCAN's, as it was by 1.5 to 2 eV in our tests of three dioxides.", "r²SCAN+rVV10 can choose the wrong magnetic order, or give one to a crystal that really has none."], "caution": "Some of these results are doubtful; see the notes after them.", "values": {"refractive_index_at_long_wavelengths": 1.65, "electronic_permittivity": 2.74, "refractive_index_at_589_nm": 1.68, "abbe_number": 37, "onset_of_direct_absorption_at_1_per_μm_eV": 3.1, "onset_above_band_gap_eV": 0.12, "onset_of_direct_absorption_at_10_per_μm_eV": 6.82, "direct_absorption_at_589_nm_per_μm": 0, "efficiency_of_an_ideal_solar_cell_0.5_μm_thick_by_direct_absorption_percent": 1.7}, "structure": {"cell": {"a": 10.375}, "sites": [["Rb", "8c", 0.25, 0.25, 0.25], ["Li", "4a", 0, 0, 0], ["Am", "4b", 0.5, 0.5, 0.5], ["Cl", "24e", 0.242, 0, 0]], "relaxed_in": "r²SCAN+rVV10", "starting_structure": "a guess, made by putting other elements into another crystal's structure, with its cell estimated from like compounds, by learned potentials and a fit to DFT's volumes"}, "ground_state": {"method": "r²SCAN+rVV10", "program": "dft", "energy_above_hull_meV_per_atom": 42, "magnetic_order": "antiferromagnetic", "kind_of_order_is_decided_in_this_method": false}, "notes_on_the_results": {"notes": ["Every transition is moved up by 2.50 eV, which makes the least direct gap 3.10 eV, as in HSE06. The band gap in HSE06 is 2.98 eV, and without phonons nothing is absorbed between the two.", "The transition across r²SCAN+rVV10's least direct gap is forbidden or nearly so: its Kane energy 2|p|²/m is under 0.01 eV. No transition at that point up to 3.0 eV higher has a mean Kane energy of 1 eV.", "Some polarisation reaches 1 per μm at 3.10 eV, and each has done so by 4.77 eV. But they don't all reach it at once until 5.32 eV.", "Up to 10 eV, the mean ε₂, smoothed by 0.1 eV, has peaks of 0.25 at 6.0 eV, 1.1 at 7.8 eV and 2.7 at 9.2 eV.", "Sunlight (AM1.5G) offers 2.0 mA/cm² above the band gap of 2.98 eV, of which a film 500 nm thick on a mirror, with no reflection at its front, absorbs 0.7 by direct transitions. With only the radiative loss of a perfect absorber with that gap, a film's efficiency would be 1.7%. That is as uncertain as the absorption near the edge.", "The shift exceeds the gap that it corrects, so the strength of the absorption near the edge is uncertain. Where that absorption is strong, the index is uncertain too, even at long wavelengths. In a magnet one shift for all transitions is crude, and those within an ion's own shell, which colour many such crystals, are missing. Its magnetic order, with its orbitals, has less symmetry than the given structure, and so adds to any difference between polarisations. Domains, or warmth, would average that part out. With Am, spin–orbit coupling could lower the edge by anything from almost nothing to about 1.2 eV, and no value from this spectrum is corrected for that. If p, d or f levels of Am form a band edge, spin–orbit coupling mixes them, which can brighten a weak or forbidden transition, though not one that parity forbids, and can shrink the spread between polarisations. r²SCAN+rVV10 misplaces the f levels of Am, so the transitions from or to them are unreliable.", "The order of its spins splits polarisations that the given structure makes alike, so the spread of the onsets is unsure, and the birefringence may owe something to that order.", "The remaining notes are on the crystal's structure and ground state.", "The magnetic order is undecided, since the lowest states are too close to rank with confidence.", "A distortion to a lower symmetry strains the crystal by up to 1.1% and shifts atoms by up to 0.03 Å, which is averaged out in the structure that is given."]}, "run_times": {"this_property": ["HSE06 single point with band energies, 2 runs (20 atoms, 15 k-points, bands at 7 k-points, spin-polarised): 9.4 to 14 min each on 16 vCPUs (Intel Xeon).", "PBEsol+U single point, 2 runs (20 atoms, 4 k-points, spin-polarised): 14 to 20 s each on 4 vCPUs (Intel Xeon).", "PBEsol+U search for the lowest filling of the orbitals (20 atoms, 4 k-points, spin-polarised, light settings): 63 s on 4 vCPUs (Intel Xeon).", "r²SCAN+rVV10 single point with independent-particle optics, 2 runs (20 atoms, 75 k-points, spin-polarised): 62 s (1 k-point for the optics, 55 empty bands) and 11 min (123 empty bands, k·p interpolation between the k-points) on 16 vCPUs.", "Together these used 9.5 vCPU-hours."]}}